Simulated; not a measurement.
{"formula": "C7H4INO4", "space_group": "P2_1/c", "property": "electric field gradients and quadrupole couplings", "method": {"name": "r²SCAN+rVV10", "program": "dft", "known_error": "In our tests on 74 crystals, 83 quadrupole couplings of various elements lay typically 10% from the measured ones, and within 25% four times in five, though small ones can be far off."}, "notes": ["The gradients are for atoms at rest. Vzz is the tensor's principal value of largest size. A coupling is the size of eQVzz/h, for the isotope's tabulated quadrupole moment Q (Stone, IAEA, INDC(NDS)-0833, 2021). A site's number counts its element's sites in the structure's order.", "Spin–orbit coupling is left out, which can move the gradients at and beside I. In our tests it moved some heavy elements' by next to nothing, and Bi's in Bi₂Se₃ by over half.", "Our tests had no ²H, and no ¹⁴N in a molecule. Where water or a CH₃, NH₃ or NH₄ group turns, a measured coupling is an average, and can be far smaller.", "The remaining notes are on the crystal's structure and ground state.", "In a crystal of molecules, the gap in r²SCAN+rVV10 was typically 35 to 45% narrower than by G₀W₀ in our tests."], "caution": "Some of these results are doubtful; see the notes after them.", "values": {"sites": {"C1": {"Vzz_1e21_V_per_m2": -3.23, "asymmetry": 0.64}, "C2": {"Vzz_1e21_V_per_m2": 3.96, "asymmetry": 0.17}, "C3": {"Vzz_1e21_V_per_m2": 1.33, "asymmetry": 0.54}, "C4": {"Vzz_1e21_V_per_m2": -2.14, "asymmetry": 0.48}, "C5": {"Vzz_1e21_V_per_m2": 2.63, "asymmetry": 0.89}, "C6": {"Vzz_1e21_V_per_m2": 5.21, "asymmetry": 0.32}, "C7": {"Vzz_1e21_V_per_m2": 3.87, "asymmetry": 0.36}, "H1": {"Vzz_1e21_V_per_m2": 2.78, "asymmetry": 0.05, "isotope": "2H", "quadrupole_coupling_size_MHz": 0.192, "highest_NQR_line_MHz": 0.147}, "H2": {"Vzz_1e21_V_per_m2": 2.78, "asymmetry": 0.15, "isotope": "2H", "quadrupole_coupling_size_MHz": 0.192, "highest_NQR_line_MHz": 0.151}, "H3": {"Vzz_1e21_V_per_m2": 2.49, "asymmetry": 0.05, "isotope": "2H", "quadrupole_coupling_size_MHz": 0.172, "highest_NQR_line_MHz": 0.131}, "H4": {"Vzz_1e21_V_per_m2": 2.74, "asymmetry": 0.05, "isotope": "2H", "quadrupole_coupling_size_MHz": 0.189, "highest_NQR_line_MHz": 0.145}, "O1": {"Vzz_1e21_V_per_m2": 13.2, "asymmetry": 0.31, "isotope": "17O", "quadrupole_coupling_size_MHz": 8.14, "highest_NQR_line_MHz": 2.4}, "O2": {"Vzz_1e21_V_per_m2": -22.2, "asymmetry": 0.67, "isotope": "17O", "quadrupole_coupling_size_MHz": 13.7, "highest_NQR_line_MHz": 3.84}, "O3": {"Vzz_1e21_V_per_m2": -16.4, "asymmetry": 0.19, "isotope": "17O", "quadrupole_coupling_size_MHz": 10.2, "highest_NQR_line_MHz": 3.03}, "O4": {"Vzz_1e21_V_per_m2": -21.4, "asymmetry": 0.77, "isotope": "17O", "quadrupole_coupling_size_MHz": 13.2, "highest_NQR_line_MHz": 3.63}, "N": {"Vzz_1e21_V_per_m2": -2.28, "asymmetry": 0.27, "isotope": "14N", "quadrupole_coupling_size_MHz": 1.13, "highest_NQR_line_MHz": 0.921}, "I": {"Vzz_1e21_V_per_m2": 120, "asymmetry": 0.12, "Vzz_axis": "towards a neighbouring C", "isotope": "127I", "quadrupole_coupling_size_MHz": 1995, "highest_NQR_line_MHz": 597}}}, "structure": {"cell": {"a": 8.176, "b": 15.211, "c": 7.179, "beta": 116.82}, "sites": [["C", "4e", 0.0121, 0.2099, 0.3652], ["C", "4e", 0.0299, 0.6305, 0.6458], ["C", "4e", 0.0807, 0.2033, 0.8752], ["C", "4e", 0.1696, 0.6986, 0.1671], ["C", "4e", 0.2075, 0.6446, 0.6777], ["C", "4e", 0.2638, 0.1904, 0.8961], ["C", "4e", 0.278, 0.7291, 0.6876], ["H", "4e", 0.0216, 0.0646, 0.859], ["H", "4e", 0.2358, 0.1616, 0.3996], ["H", "4e", 0.3106, 0.1219, 0.9048], ["H", "4e", 0.4171, 0.7365, 0.7097], ["O", "4e", 0.1153, 0.1403, 0.3855], ["O", "4e", 0.2641, 0.0037, 0.189], ["O", "4e", 0.3641, 0.2482, 0.4016], ["O", "4e", 0.4926, 0.5861, 0.7709], ["N", "4e", 0.3288, 0.5705, 0.7138], ["I", "4e", 0.2822, 0.5732, 0.1914]], "relaxed_in": "r²SCAN+rVV10", "starting_structure": "a measured one from the Crystallography Open Database"}, "ground_state": {"method": "r²SCAN+rVV10", "program": "dft", "energy_above_hull_meV_per_atom": 450, "magnetic_order": "none"}, "notes_on_the_results": {"notes": ["Among the atoms of I, Vzz lies along 2 different directions.", "By Löwdin's projections, I's p orbital along the axis of Vzz holds 1.04 electrons, and the two across it 1.94 each on average. These counts move charge from anions to cations, so they compare only between sites with like neighbours, and to about 0.03 electron. In our tests such counts followed large changes of a gradient, but not always those of about 10%.", "Where the asymmetry is near 1, Vzz's sign and axis say little."]}, "run_times": {"this_property": ["r²SCAN+rVV10 single point with electric field gradients (68 atoms, 48 k-points): 56 s on 16 vCPUs (Intel Xeon).", "r²SCAN+rVV10 single point (68 atoms, 48 k-points): 76 s on 16 vCPUs (Intel Xeon).", "Together these used 35 vCPU-minutes."]}}